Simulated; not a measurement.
{"subject": "A step of wet etching: the Si–N bond of Si(NH₂)–NH at a corner of the cage Si₄(NH)₆, whose other corners bear H, attacked in water by HF with H₃O⁺, with 3 further water molecules", "context": "The cluster is a free molecule that stands for one site of silicon nitride, with no lattice to hold it. The etchant is met in acidified HF. Clusters and etchants are crossed systematically, so this needn't be a workable etch, and one step's rate isn't a film's etch rate.", "cluster_smiles": "N[Si:1]12N[SiH]3N[SiH](N[SiH](N3)[NH:2]1)N2", "etchant_smiles": "[FH:3].[OH3+]", "numbered_atoms": "1 is the centre, 2 leaves it, and 3 or an atom like it attacks. Protons on N, O, S and halogens are free to move, so the names are of the starting forms.", "total_charge": 1, "method": {"search": "A learned potential (OrbMol-v2), with a correction for the solvent that we fitted to DFT, searched at random for the complexes, intermediates and saddles, with protons passing directly or by way of the other molecules. It kept only paths on which the named etchant breaks the named bond, though a water may bind the centre too, and which leave the cluster's other bonds whole. So an attack by another of the molecules, on another bond or on a capping group may be faster. Most of that search ran on a quicker network that we taught to copy the potential, which then refined the lowest. All structures are closed shells, so no path by way of radicals, or of the solid's own electrons and holes, was searched.", "structures_and_vibrations": "B3LYP-D4 in PySCF, in a C-PCM continuum of water with SMD's radii (but at least 2 Å for metals), then converged the lowest candidates, followed each saddle downhill to both its ends by relaxations in short steps, and gave the vibrations, by differences of its forces. Its basis is def2-SVP on H to F, and def2-TZVP on heavier atoms without the main groups' f functions, with diffuse functions on N, chalcogens and halogens. Every structure, vibration and energy here is from DFT or beyond. ", "energies": "Final energies are single points by PySCF, in the def2-TZVPD basis with density fitting, in SMD's continuum of water at 25 °C, with SMD18's radii for Br and I and at least 2 Å for each metal. Elements past Kr have def2's scalar-relativistic core potentials, and there is no other relativity, no spin–orbit coupling and no counterpoise correction. The second continuum is C-PCM, with 1.2 times the van der Waals radii (1.32 Å for H, and at least 2.4 Å for metals) and no surface tensions. The values in a vacuum are on the same structures. There most ions with two or more negative charges don't bind their last electrons, which only the basis holds in. CCSD(T) is a composite estimate of its basis limit in a vacuum, with ωB97M-V's solvation energy added: Hartree–Fock in quadruple zeta, MP2's correlation extrapolated from triple and quadruple zeta (both by PySCF), and Psi4's DLPNO-CCSD(T) less its local MP2 in triple zeta, with its normal cut-offs, but for a tight one on pairs and looser ones on triples. The bases are jun-cc-pV(n+d)Z for H, B to F and Al to Cl, cc-pwCVnZ for the d block, and aug-cc-pwCVnZ less its highest diffuse shell for the heavier p block, with core potentials from Cu on. The d block's outer cores and the heavier p block's d shells are correlated, and other cores are frozen. On 14 small reactions of ours, the local approximation was 0.014 eV (0.6% of their mean size) from canonical CCSD(T) on average, and at most 0.04 eV (3%), and bound every complex a little too weakly. ωB97M-V was repeated in def2-QZVPPD, as a check of the basis. Psi4 repeated ωB97M-V as a second code, with PCMSolver's IEF-PCM on the same spheres, in the median of five tilings. It began from PySCF's orbitals in a small basis, and took from PySCF SMD's surface tensions and any core potentials' integrals.", "charges_and_bond_orders": "Charges, Wiberg's bond orders (both in intrinsic atomic orbitals) and frontier levels are ωB97M-V's in SMD. Atoms are numbered by their lines in that point's own structure, and angles are in degrees.", "free_energies": "A free energy adds to each method's energy the zero-point and thermal terms of a rigid rotor and harmonic oscillator, with Grimme's free-rotor entropy for soft modes, at 1 mol/L. Each state is the lowest arrangement that was found for it, with no symmetry number or entropy of conformers, so values are for one bond. Changes of conformer and of hydrogen bonds, the moves of protons away from an intermediate's centre or within the reactants' and products' complexes, and a metal's uptake of water are all taken to be fast.", "barriers_and_rates": "The barrier is the largest rise in free energy along the path, from the separate reactants, their complex, or any intermediate that is reached before that rise's top. B3LYP-D4, with estimated thermal terms, judges which minima off the path are so reached. But where such a minimum seemed deep enough to raise the barrier, and its way in lay within about 30 kJ/mol of that top, ωB97M-V at 25 °C settles it for all methods. Every method's barrier is along the path that is lowest by ωB97M-V, which needn't be its own lowest. Rates are Eyring's, with no tunnelling or recrossing. The continuum is that of pure water at 25 °C at every temperature, which is a rough stand-in for a hot or concentrated bath, and its own entropy is counted in the energy. Bringing molecules together costs a gas's entropy here, so a barrier from the separate reactants probably grows too fast with temperature, by roughly 15 kJ/mol in 100 K, and these rates give no reliable activation energy."}, "known_errors": "These calculations missed their check against measurements, in every method. On 31 measured rates of molecules in water, ωB97M-V's barriers are 13 kJ/mol (17%) off on average, which is over a hundredfold in rate. It orders 49 of 53 clearly different pairs of molecules' rates rightly, but its differences are about as far off as the measured ones are large. Against 19 etch rates of Si, Ge and their compounds, each taken as one site's barrier, it's 27 kJ/mol (30%) off, and orders only 16 of 21 clear pairs rightly, so it doesn't predict selectivities. Its 22 activation energies are 30 kJ/mol (51%) too low on average. No molecule tested an oxidation, fluoride's attack on Si, or any bond of Si or Ge but Si–O, and nothing tested HfO₂, ZrO₂, a low-k film or any III–V compound but AlN. For Si–N bonds, ωB97M-V's barriers are 38 kJ/mol (40%) too low on average against six etch rates of silicon nitride, and they wrongly make it faster than silica in dilute HF. In our own tests, three new searches in place of the one, with an earlier and less thorough way of following them up, moved 102 barriers by 4 kJ/mol (6%) on average, 13 of them by over 10, and by at most 26. Converging and vibrating the structures again in a triple-zeta basis on every atom moved 21 smaller cases' barriers by 1.2 kJ/mol (1.4%) on average, and by at most 4. The forces leave out the grid's response. Adding it, on a finer grid, moved 34 structures' free energies by 0.3 kJ/mol on average (0.4% of a typical barrier), and by at most 3.", "separate_reactants": {"about": "The zero of every level is the cluster alone at 1 mol/L, and the etchant together with its waters at 1 mol/L, each in the continuum. That leaves out the coming together of HF and H₃O⁺ from a dilute bath, whose free energy is +21 kJ/mol by ωB97M-V at 1 mol/L, from three waters round each.", "cluster": {"centre": "Si2", "centre's_charge": 1.72, "centre's_neighbours": [{"atoms": "Si2–N10", "group": "NH(Si), which leaves", "length_ang": 1.747, "bond_order": 0.74, "charge": -1.2, "hydrogen_bonds_accepted": 0}, {"atoms": "Si2–N1", "group": "NH₂", "length_ang": 1.701, "bond_order": 0.87, "charge": -1.03, "hydrogen_bonds_accepted": 0, "angle_from_the_leaving_atom": 111}, {"atoms": "Si2–N3", "group": "NH(Si)", "length_ang": 1.753, "bond_order": 0.73, "charge": -1.2, "hydrogen_bonds_accepted": 0, "angle_from_the_leaving_atom": 109}, {"atoms": "Si2–N11", "group": "NH(Si)", "length_ang": 1.746, "bond_order": 0.74, "charge": -1.21, "hydrogen_bonds_accepted": 0, "angle_from_the_leaving_atom": 104}], "highest_filled_eV": -9.176, "lowest_empty_eV": 0.731}, "etchant_with_its_waters": {"molecules": "HF + H₃O⁺ + 3 H₂O", "highest_filled_eV": -12.274, "imaginary_modes_counted_as_real_per_cm": ["30i"]}}, "mechanism": "direct: no adduct of the new group was found to lie on the path", "lowest_path_found": [{"point": "the reactants' complex", "molecules": "Si₄H₁₂N₇⁺ + HF + 4 H₂O", "free_energy_at_25_C_kJ_per_mol": {"ωB97M-V": -29.5, "PBE0-D3(BJ)": -37.6, "r²SCAN-D4": -30.8, "LC-ωPBE-D3(BJ)": -36.7, "ωB97M-V in C-PCM": -37.8}, "energy_without_thermal_terms_by_ωB97M-V_kJ_per_mol": -97.0, "centre": "Si2", "centre's_charge": 1.75, "centre's_neighbours": [{"atoms": "Si2–N10", "group": "NH₂(Si), which leaves", "length_ang": 1.879, "bond_order": 0.53, "charge": -0.96, "hydrogen_bonds_accepted": 0}, {"atoms": "Si2–N1", "group": "NH₂", "length_ang": 1.673, "bond_order": 0.93, "charge": -1.03, "hydrogen_bonds_accepted": 0, "angle_from_the_leaving_atom": 112}, {"atoms": "Si2–N3", "group": "NH(Si)", "length_ang": 1.729, "bond_order": 0.77, "charge": -1.18, "hydrogen_bonds_accepted": 1, "angle_from_the_leaving_atom": 103}, {"atoms": "Si2–N11", "group": "NH(Si)", "length_ang": 1.701, "bond_order": 0.83, "charge": -1.2, "hydrogen_bonds_accepted": 0, "angle_from_the_leaving_atom": 101}]}, {"point": "saddle 1", "what": "Between the two ends of its descents, Si2–F12 forms, Si2–N10 breaks, H28 moves from F12 to O14 and H32 moves from O14 to O13.", "unstable_mode_per_cm": "126i", "that_mode_mostly_changes": ["Si2–F12"], "free_energy_at_25_C_kJ_per_mol": {"ωB97M-V": -16.0, "PBE0-D3(BJ)": -17.5, "r²SCAN-D4": -19.5, "LC-ωPBE-D3(BJ)": -20.6, "ωB97M-V in C-PCM": -18.2}, "energy_without_thermal_terms_by_ωB97M-V_kJ_per_mol": -84.4, "centre": "Si2", "centre's_charge": 1.73, "centre's_neighbours": [{"atoms": "Si2–N10", "group": "NH₂(Si), which leaves", "length_ang": 1.922, "bond_order": 0.5, "charge": -0.95, "hydrogen_bonds_accepted": 0}, {"atoms": "Si2–N1", "group": "NH₂", "length_ang": 1.685, "bond_order": 0.92, "charge": -1.02, "hydrogen_bonds_accepted": 0, "angle_from_the_leaving_atom": 97}, {"atoms": "Si2–N3", "group": "NH(Si)", "length_ang": 1.723, "bond_order": 0.76, "charge": -1.2, "hydrogen_bonds_accepted": 0, "angle_from_the_leaving_atom": 100}, {"atoms": "Si2–N11", "group": "NH(Si)", "length_ang": 1.726, "bond_order": 0.77, "charge": -1.19, "hydrogen_bonds_accepted": 0, "angle_from_the_leaving_atom": 98}, {"atoms": "Si2–F12", "group": "F", "length_ang": 2.424, "bond_order": 0.14, "charge": -0.61, "hydrogen_bonds_accepted": 2, "angle_from_the_leaving_atom": 173}], "other_changing_bonds": [{"atoms": "F12–H28", "length_ang": 1.281, "bond_order": 0.29}, {"atoms": "O13–H32", "length_ang": 1.441, "bond_order": 0.24}, {"atoms": "O14–H28", "length_ang": 1.097, "bond_order": 0.54}, {"atoms": "O14–H32", "length_ang": 1.061, "bond_order": 0.59}]}, {"point": "the products' complex", "molecules": "Si₄H₁₅N₇OF⁺ + 3 H₂O", "free_energy_at_25_C_kJ_per_mol": {"ωB97M-V": -184.6, "PBE0-D3(BJ)": -176.8, "r²SCAN-D4": -188.7, "LC-ωPBE-D3(BJ)": -182.1, "ωB97M-V in C-PCM": -192.0}, "energy_without_thermal_terms_by_ωB97M-V_kJ_per_mol": -269.0, "centre": "Si2", "centre's_charge": 1.84, "centre's_neighbours": [{"atoms": "Si2–N10", "group": "NH₂(Si), which leaves", "length_ang": 4.485, "bond_order": 0, "charge": -1.01, "hydrogen_bonds_accepted": 1}, {"atoms": "Si2–N1", "group": "NH₃", "length_ang": 1.973, "bond_order": 0.45, "charge": -0.76, "hydrogen_bonds_accepted": 0}, {"atoms": "Si2–N3", "group": "NH(Si)", "length_ang": 1.718, "bond_order": 0.81, "charge": -1.19, "hydrogen_bonds_accepted": 0}, {"atoms": "Si2–N11", "group": "NH₂(Si)", "length_ang": 1.952, "bond_order": 0.47, "charge": -0.94, "hydrogen_bonds_accepted": 0}, {"atoms": "Si2–F12", "group": "F", "length_ang": 1.644, "bond_order": 0.58, "charge": -0.6, "hydrogen_bonds_accepted": 0}, {"atoms": "Si2–O14", "group": "OH", "length_ang": 1.648, "bond_order": 0.74, "charge": -0.9, "hydrogen_bonds_accepted": 1}]}], "barrier": {"at_25_C_kJ_per_mol": {"ωB97M-V": 13.5, "PBE0-D3(BJ)": 20.0, "r²SCAN-D4": 11.3, "LC-ωPBE-D3(BJ)": 16.1, "ωB97M-V in C-PCM": 19.5}, "range_over_the_methods_kJ_per_mol": 8.7, "that_range_as_percent_of_ωB97M-V's_barrier": 64, "by_ωB97M-V_it_runs": "from the reactants' complex to saddle 1", "its_parts_by_ωB97M-V_kJ_per_mol": {"energy_in_a_vacuum": -19.9, "the_continuum": 32.5, "zero_point_energy": -1.7, "thermal_enthalpy": -2.1, "minus_T_times_entropy": 4.6}, "the_same_rise_by_the_structures'_B3LYP-D4_kJ_per_mol": 25.3, "the_same_rise_in_repeats_kJ_per_mol": {"ωB97M-V/def2-QZVPPD": 14.7, "ωB97M-V by Psi4": 14.1}}, "rates": [{"celsius": 25, "barrier_by_ωB97M-V_kJ_per_mol": 13.5, "log10_of_the_rate_per_second_with_1_mol_per_L_of_etchant_with_its_parts_together": {"ωB97M-V": 10.4, "PBE0-D3(BJ)": 9.3, "r²SCAN-D4": 10.8, "LC-ωPBE-D3(BJ)": 10.0, "ωB97M-V in C-PCM": 9.4}}, {"celsius": 80, "barrier_by_ωB97M-V_kJ_per_mol": 14.2, "log10_of_the_rate_per_second_with_1_mol_per_L_of_etchant_with_its_parts_together": {"ωB97M-V": 10.8, "PBE0-D3(BJ)": 9.8, "r²SCAN-D4": 11.1, "LC-ωPBE-D3(BJ)": 10.4, "ωB97M-V in C-PCM": 9.9}}], "another_path": {"mechanism": "associative: the centre takes a new group, and the bond breaks afterwards", "points": ["the reactants' complex", {"point": "saddle 2", "what": "Between the two ends of its descents, Si2–F12 forms.", "unstable_mode_per_cm": "95i", "that_mode_mostly_changes": ["Si2–F12"], "free_energy_at_25_C_kJ_per_mol": {"ωB97M-V": -9.8, "PBE0-D3(BJ)": -9.5, "r²SCAN-D4": -8.2, "LC-ωPBE-D3(BJ)": -15.6, "ωB97M-V in C-PCM": -12.6}, "energy_without_thermal_terms_by_ωB97M-V_kJ_per_mol": -85.2, "centre": "Si2", "centre's_charge": 1.74, "centre's_neighbours": [{"atoms": "Si2–N10", "group": "NH(Si), which leaves", "length_ang": 1.753, "bond_order": 0.73, "charge": -1.17, "hydrogen_bonds_accepted": 1}, {"atoms": "Si2–N1", "group": "NH₃", "length_ang": 1.805, "bond_order": 0.64, "charge": -0.78, "hydrogen_bonds_accepted": 0, "angle_from_the_leaving_atom": 103}, {"atoms": "Si2–N3", "group": "NH(Si)", "length_ang": 1.724, "bond_order": 0.78, "charge": -1.18, "hydrogen_bonds_accepted": 0, "angle_from_the_leaving_atom": 102}, {"atoms": "Si2–N11", "group": "NH(Si)", "length_ang": 1.728, "bond_order": 0.78, "charge": -1.17, "hydrogen_bonds_accepted": 0, "angle_from_the_leaving_atom": 104}, {"atoms": "Si2–F12", "group": "F", "length_ang": 2.525, "bond_order": 0.12, "charge": -0.7, "hydrogen_bonds_accepted": 2, "angle_from_the_leaving_atom": 177}]}, {"point": "intermediate 1", "what": "an adduct", "molecules": "Si₄H₁₃N₇F⁺ + 4 H₂O", "free_energy_at_25_C_kJ_per_mol": {"ωB97M-V": -65.0, "PBE0-D3(BJ)": -63.6, "r²SCAN-D4": -63.5, "LC-ωPBE-D3(BJ)": -67.1, "ωB97M-V in C-PCM": -74.5}, "energy_without_thermal_terms_by_ωB97M-V_kJ_per_mol": -145.1, "centre": "Si2", "centre's_charge": 1.77, "centre's_neighbours": [{"atoms": "Si2–N10", "group": "NH(Si), which leaves", "length_ang": 1.767, "bond_order": 0.69, "charge": -1.19, "hydrogen_bonds_accepted": 0}, {"atoms": "Si2–N1", "group": "NH₃", "length_ang": 1.99, "bond_order": 0.45, "charge": -0.77, "hydrogen_bonds_accepted": 0, "angle_from_the_leaving_atom": 89}, {"atoms": "Si2–N3", "group": "NH(Si)", "length_ang": 1.755, "bond_order": 0.74, "charge": -1.18, "hydrogen_bonds_accepted": 0, "angle_from_the_leaving_atom": 113}, {"atoms": "Si2–N11", "group": "NH(Si)", "length_ang": 1.853, "bond_order": 0.58, "charge": -1.15, "hydrogen_bonds_accepted": 1, "angle_from_the_leaving_atom": 94}, {"atoms": "Si2–F12", "group": "F", "length_ang": 1.654, "bond_order": 0.59, "charge": -0.59, "hydrogen_bonds_accepted": 0, "angle_from_the_leaving_atom": 126}]}, {"point": "saddle 3", "what": "Between the two ends of its descents, H35 moves from O15 to N11.", "unstable_mode_per_cm": "640i", "that_mode_mostly_changes": ["O15–H35", "N11–H35"], "free_energy_at_25_C_kJ_per_mol": {"ωB97M-V": -33.0, "PBE0-D3(BJ)": -40.4, "r²SCAN-D4": -44.7, "LC-ωPBE-D3(BJ)": -40.4, "ωB97M-V in C-PCM": -44.8}, "energy_without_thermal_terms_by_ωB97M-V_kJ_per_mol": -101.9, "centre": "Si2", "centre's_charge": 1.8, "centre's_neighbours": [{"atoms": "Si2–N10", "group": "NH(Si), which leaves", "length_ang": 1.748, "bond_order": 0.69, "charge": -1.21, "hydrogen_bonds_accepted": 0}, {"atoms": "Si2–N1", "group": "NH₃", "length_ang": 1.946, "bond_order": 0.47, "charge": -0.77, "hydrogen_bonds_accepted": 0, "angle_from_the_leaving_atom": 92}, {"atoms": "Si2–N3", "group": "NH(Si)", "length_ang": 1.732, "bond_order": 0.78, "charge": -1.18, "hydrogen_bonds_accepted": 0, "angle_from_the_leaving_atom": 112}, {"atoms": "Si2–N11", "group": "NH₂(Si)", "length_ang": 1.971, "bond_order": 0.46, "charge": -1.02, "hydrogen_bonds_accepted": 0, "angle_from_the_leaving_atom": 92}, {"atoms": "Si2–F12", "group": "F", "length_ang": 1.643, "bond_order": 0.6, "charge": -0.58, "hydrogen_bonds_accepted": 0, "angle_from_the_leaving_atom": 124}], "other_changing_bonds": [{"atoms": "N11–H35", "length_ang": 1.197, "bond_order": 0.53}, {"atoms": "O15–H35", "length_ang": 1.343, "bond_order": 0.32}]}, {"point": "intermediate 2", "what": "an adduct", "molecules": "Si₄H₁₃N₇F⁺ + 4 H₂O", "free_energy_at_25_C_kJ_per_mol": {"ωB97M-V": -108.6, "PBE0-D3(BJ)": -106.1, "r²SCAN-D4": -104.7, "LC-ωPBE-D3(BJ)": -112.7, "ωB97M-V in C-PCM": -114.6}, "energy_without_thermal_terms_by_ωB97M-V_kJ_per_mol": -186.3, "note": "It's the same molecule as intermediate 3, but for its conformer and any protons away from the centre, with a like group named as the one that leaves. So no saddle need be crossed between them.", "centre": "Si2", "centre's_charge": 1.78, "centre's_neighbours": [{"atoms": "Si2–N10", "group": "NH(Si), which leaves", "length_ang": 1.751, "bond_order": 0.73, "charge": -1.18, "hydrogen_bonds_accepted": 1}, {"atoms": "Si2–N1", "group": "NH₃", "length_ang": 1.915, "bond_order": 0.51, "charge": -0.78, "hydrogen_bonds_accepted": 0, "angle_from_the_leaving_atom": 93}, {"atoms": "Si2–N3", "group": "NH₂(Si)", "length_ang": 2.047, "bond_order": 0.41, "charge": -0.95, "hydrogen_bonds_accepted": 0, "angle_from_the_leaving_atom": 90}, {"atoms": "Si2–N11", "group": "NH(Si)", "length_ang": 1.732, "bond_order": 0.78, "charge": -1.19, "hydrogen_bonds_accepted": 0, "angle_from_the_leaving_atom": 117}, {"atoms": "Si2–F12", "group": "F", "length_ang": 1.635, "bond_order": 0.61, "charge": -0.58, "hydrogen_bonds_accepted": 0, "angle_from_the_leaving_atom": 121}]}, {"point": "intermediate 3", "what": "an adduct", "molecules": "Si₄H₁₃N₇F⁺ + 4 H₂O", "free_energy_at_25_C_kJ_per_mol": {"ωB97M-V": -109.9, "PBE0-D3(BJ)": -105.4, "r²SCAN-D4": -104.5, "LC-ωPBE-D3(BJ)": -113.5, "ωB97M-V in C-PCM": -109.9}, "energy_without_thermal_terms_by_ωB97M-V_kJ_per_mol": -186.2, "note": "It's the same molecule as intermediate 2, but for its conformer and any protons away from the centre, with a like group named as the one that leaves. So no saddle need be crossed between them.", "centre": "Si2", "centre's_charge": 1.79, "centre's_neighbours": [{"atoms": "Si2–N10", "group": "NH₂(Si), which leaves", "length_ang": 2.048, "bond_order": 0.41, "charge": -0.94, "hydrogen_bonds_accepted": 0}, {"atoms": "Si2–N1", "group": "NH₃", "length_ang": 1.919, "bond_order": 0.5, "charge": -0.77, "hydrogen_bonds_accepted": 0, "angle_from_the_leaving_atom": 172}, {"atoms": "Si2–N3", "group": "NH(Si)", "length_ang": 1.73, "bond_order": 0.77, "charge": -1.19, "hydrogen_bonds_accepted": 0, "angle_from_the_leaving_atom": 90}, {"atoms": "Si2–N11", "group": "NH(Si)", "length_ang": 1.743, "bond_order": 0.74, "charge": -1.18, "hydrogen_bonds_accepted": 1, "angle_from_the_leaving_atom": 91}, {"atoms": "Si2–F12", "group": "F", "length_ang": 1.635, "bond_order": 0.61, "charge": -0.58, "hydrogen_bonds_accepted": 0, "angle_from_the_leaving_atom": 84}]}, {"point": "saddle 4", "what": "Between the two ends of its descents, Si2–N10 breaks.", "unstable_mode_per_cm": "145i", "that_mode_mostly_changes": ["Si2–N10"], "free_energy_at_25_C_kJ_per_mol": {"ωB97M-V": -93.2, "PBE0-D3(BJ)": -91.1, "r²SCAN-D4": -90.6, "LC-ωPBE-D3(BJ)": -93.5, "ωB97M-V in C-PCM": -100.9}, "energy_without_thermal_terms_by_ωB97M-V_kJ_per_mol": -161.5, "centre": "Si2", "centre's_charge": 1.84, "centre's_neighbours": [{"atoms": "Si2–N10", "group": "NH₂(Si), which leaves", "length_ang": 2.502, "bond_order": 0.19, "charge": -0.99, "hydrogen_bonds_accepted": 0}, {"atoms": "Si2–N1", "group": "NH₃", "length_ang": 1.867, "bond_order": 0.54, "charge": -0.79, "hydrogen_bonds_accepted": 0, "angle_from_the_leaving_atom": 166}, {"atoms": "Si2–N3", "group": "NH(Si)", "length_ang": 1.7, "bond_order": 0.81, "charge": -1.19, "hydrogen_bonds_accepted": 0, "angle_from_the_leaving_atom": 87}, {"atoms": "Si2–N11", "group": "NH(Si)", "length_ang": 1.716, "bond_order": 0.8, "charge": -1.18, "hydrogen_bonds_accepted": 1, "angle_from_the_leaving_atom": 86}, {"atoms": "Si2–F12", "group": "F", "length_ang": 1.616, "bond_order": 0.64, "charge": -0.57, "hydrogen_bonds_accepted": 0, "angle_from_the_leaving_atom": 75}]}, "the products' complex"], "barrier_at_25_C_kJ_per_mol": {"ωB97M-V": 32.0, "PBE0-D3(BJ)": 28.1, "r²SCAN-D4": 22.6, "LC-ωPBE-D3(BJ)": 26.7, "ωB97M-V in C-PCM": 29.7}}, "net_reaction": {"about": "That bond's reaction with the neutral reagent, between separate molecules in the continuum with no explicit water, each at 1 mol/L but for water, which is pure. Against eight measured equilibria, ωB97M-V's net reactions are 28 kJ/mol (109%) too favourable for the four in which HF replaces a borate's OH, and 6 (47%) off on average for the rest. Against the NBS tables (Wagman et al., J. Phys. Chem. Ref. Data 11, Suppl. 2, 1982), ωB97M-V in SMD hydrates a lone HF 14 kJ/mol (43%) too weakly, and a water 4 kJ/mol (16%) too strongly, which by itself makes the side with HF too high.", "smiles": "F + N[Si]12N[SiH]3N[SiH](N[SiH](N3)N1)N2 >> N[SiH]1N[SiH]2N[SiH](N1)N[Si](N)(F)N2", "free_energy_at_25_C_kJ_per_mol": {"ωB97M-V": -132.0, "PBE0-D3(BJ)": -129.2, "r²SCAN-D4": -141.2, "LC-ωPBE-D3(BJ)": -127.3, "CCSD(T)": -133.7, "ωB97M-V in C-PCM": -132.9}, "energy_without_thermal_terms_by_ωB97M-V_kJ_per_mol": -160.2}, "other_saddles_or_held_points": {"about": "These are the structures' own B3LYP-D4 energies, with no thermal terms, above the reactants' complex. None is on the paths above.", "list": [{"between": ["the products' complex", "an adduct"], "is_a_saddle": true, "energy_kJ_per_mol": -39.0, "changing_bonds_ang": ["Si–N 2.36"]}, {"between": ["the reactants' complex", "an adduct"], "is_a_saddle": true, "energy_kJ_per_mol": 14.7, "changing_bonds_ang": ["Si–F 2.54"]}, {"between": ["the reactants' complex", "intermediate 3"], "is_a_saddle": true, "energy_kJ_per_mol": 23.7, "changing_bonds_ang": ["Si–F 2.32", "F–H 1.17", "O–H 1.19", "O–H 1.02", "O–H 1.57"]}]}, "starts_in_the_search": 8718, "series": ["SiR with three bridges to the cage Si₄(NH)₆, in which what changes is the group R on the centre", "Si(NH₂)–NH at a corner of the cage Si₄(NH)₆, whose other corners bear H with each etchant"], "structures_ang": {"the separate cluster": ["N 1.506 0.786 -2.602", "Si 0.681 0.281 -1.203", "N 1.225 1.241 0.159", "Si 0.375 0.942 1.651", "N 0.549 -0.749 2.038", "Si 0.028 -1.826 0.765", "N -1.650 -1.465 0.484", "Si -1.979 0.188 0.040", "N -1.327 1.165 1.329", "N -1.042 0.502 -1.391", "N 0.853 -1.385 -0.711", "H 1.248 0.408 -3.512", "H 2.505 0.980 -2.561", "H 1.333 2.236 -0.056", "H 0.850 1.814 2.743", "H 1.448 -1.011 2.452", "H 0.277 -3.238 1.115", "H -2.102 -2.154 -0.122", "H -3.419 0.436 -0.168", "H -1.909 1.176 2.172", "H -1.276 1.379 -1.864", "H 1.824 -1.706 -0.758"], "the reactants' complex": ["N -0.268 1.126 2.707", "Si -0.843 0.643 1.212", "N -0.486 1.777 -0.043", "Si -1.099 1.392 -1.646", "N -0.519 -0.218 -1.977", "Si -0.962 -1.474 -0.836", "N -2.705 -1.446 -0.794", "Si -3.450 0.061 -0.482", "N -2.835 1.250 -1.546", "N -2.719 0.545 1.179", "N -0.412 -0.925 0.713", "F 3.345 0.838 1.751", "O 2.379 -0.197 -2.111", "O 2.393 1.698 -0.250", "O 2.314 -1.661 1.645", "O 3.004 -2.564 -0.842", "H -0.337 0.542 3.538", "H -0.077 2.101 2.930", "H -0.636 2.761 0.205", "H -0.697 2.399 -2.635", "H -0.731 -0.487 -2.945", "H -0.424 -2.791 -1.197", "H -3.167 -2.262 -0.385", "H -4.907 0.037 -0.323", "H -3.398 2.094 -1.675", "H -3.031 -0.118 1.903", "H 0.523 -1.232 1.022", "H 2.913 1.231 0.862", "H -3.100 1.456 1.473", "H 1.393 -0.235 -2.129", "H 2.650 -1.053 -1.697", "H 2.482 0.990 -0.958", "H 1.415 1.794 -0.136", "H 2.490 -2.178 2.446", "H 2.736 -0.785 1.791", "H 2.825 -2.307 0.095", "H 3.942 -2.805 -0.866"], "saddle 1": ["N -0.523 1.167 2.825", "Si -0.678 0.639 1.232", "N -0.416 1.748 -0.060", "Si -1.059 1.397 -1.628", "N -0.520 -0.226 -2.010", "Si -0.953 -1.478 -0.859", "N -2.691 -1.437 -0.776", "Si -3.387 0.086 -0.419", "N -2.801 1.261 -1.515", "N -2.597 0.524 1.205", "N -0.342 -0.959 0.674", "F 1.723 0.706 1.558", "O 2.322 -0.239 -2.070", "O 2.802 1.544 -0.385", "O 3.039 -1.576 1.894", "O 2.882 -2.495 -0.679", "H 0.384 1.260 3.269", "H -1.301 1.165 3.479", "H -0.363 2.737 0.189", "H -0.673 2.402 -2.629", "H -0.782 -0.481 -2.968", "H -0.441 -2.800 -1.247", "H -3.150 -2.248 -0.354", "H -4.841 0.083 -0.217", "H -3.347 2.123 -1.593", "H -2.894 -0.152 1.922", "H 0.622 -1.242 0.857", "H 2.292 1.189 0.518", "H -2.960 1.432 1.528", "H 1.329 -0.244 -2.105", "H 2.565 -1.086 -1.608", "H 2.619 0.812 -1.130", "H 2.346 2.355 -0.671", "H 2.557 -2.116 2.538", "H 2.551 -0.717 1.857", "H 2.963 -2.214 0.268", "H 3.726 -2.922 -0.892"], "the products' complex": ["N -0.860 0.753 -2.976", "Si -0.434 1.456 -1.182", "N 1.246 1.198 -1.437", "Si 2.690 1.042 -0.476", "N 2.429 2.036 0.922", "Si 0.984 1.635 1.740", "N 0.816 -0.064 1.820", "Si 1.806 -1.340 1.180", "N 2.908 -0.572 0.095", "N 0.777 -2.537 0.463", "N -0.234 2.297 0.567", "F -1.085 2.869 -1.712", "O -1.934 -2.766 1.264", "O -1.499 0.406 -0.489", "O -2.373 -0.104 2.063", "O -2.299 -1.976 -1.349", "H -1.866 0.821 -3.165", "H -0.394 1.272 -3.728", "H 1.438 0.794 -2.356", "H 3.865 1.439 -1.273", "H 3.254 2.216 1.496", "H 0.779 2.331 3.020", "H -0.054 -0.399 2.243", "H 2.530 -2.081 2.240", "H 3.583 -1.173 -0.379", "H 0.427 -2.330 -0.475", "H -1.176 2.314 0.976", "H -0.610 -0.234 -3.102", "H -0.954 -2.718 1.123", "H -3.223 -2.038 -1.634", "H 1.144 -3.491 0.468", "H -2.147 0.172 1.144", "H -1.807 -0.429 -0.936", "H -2.158 -1.896 1.663", "H -3.291 0.175 2.199", "H -2.277 -2.364 -0.436", "H 0.001 3.287 0.420"], "saddle 2": ["N -0.253 -2.340 -0.207", "Si -0.170 -0.582 0.195", "N 0.440 0.452 -1.042", "Si 0.231 2.134 -0.780", "N 1.001 2.393 0.909", "Si 0.182 1.410 2.282", "N -1.478 1.810 2.188", "Si -2.258 1.526 0.652", "N -1.434 2.445 -0.573", "N -1.861 -0.126 0.255", "N 0.421 -0.218 1.777", "F 2.261 -1.233 -0.004", "O 3.445 0.979 0.678", "O 2.227 -3.736 0.430", "O -0.827 -2.433 -2.927", "O -2.824 -0.626 -2.424", "H 0.589 -2.895 0.058", "H -1.059 -2.787 0.250", "H 1.391 0.186 -1.313", "H 0.939 3.013 -1.715", "H 1.028 3.395 1.146", "H 0.858 1.779 3.529", "H -1.790 2.608 2.746", "H -3.696 1.815 0.707", "H -1.760 3.399 -0.741", "H -2.403 -0.769 0.843", "H 1.361 -0.579 1.960", "H 2.436 -2.765 0.319", "H 4.062 1.239 -0.021", "H -0.406 -2.468 -1.247", "H 3.062 0.104 0.386", "H 1.999 2.068 0.847", "H 2.330 -3.915 1.377", "H -1.200 -3.271 -3.240", "H -1.593 -1.806 -2.875", "H -2.721 0.201 -2.918", "H -2.531 -0.409 -1.505"], "intermediate 1": ["N -0.997 0.052 2.735", "Si -0.187 0.751 1.057", "N 1.231 1.303 1.931", "Si 2.800 0.841 1.365", "N 3.035 1.604 -0.191", "Si 1.796 1.260 -1.321", "N 1.814 -0.574 -1.569", "Si 1.510 -1.473 0.024", "N 2.742 -0.894 1.075", "N -0.034 -0.911 0.478", "N 0.277 1.485 -0.580", "F -1.569 1.658 1.021", "O -0.209 -1.327 -3.411", "O -3.146 -1.555 1.638", "O -1.778 0.559 -2.208", "O -3.896 -0.295 -0.682", "H -1.862 -0.476 2.516", "H -0.374 -0.587 3.235", "H 1.173 1.224 2.948", "H 3.883 1.171 2.305", "H 3.999 1.670 -0.527", "H 1.993 1.884 -2.637", "H 2.727 -0.853 -1.955", "H 1.587 -2.914 -0.251", "H 3.649 -1.359 0.989", "H -0.613 -1.621 0.927", "H 0.058 2.486 -0.551", "H -1.256 0.796 3.389", "H 1.099 -0.868 -2.282", "H -0.552 -2.212 -3.211", "H -0.880 -0.700 -3.043", "H -3.964 -1.772 2.110", "H -3.438 -1.099 0.809", "H -2.041 1.284 -2.794", "H -1.039 0.928 -1.637", "H -4.411 0.501 -0.479", "H -3.131 0.030 -1.220"], "saddle 3": ["N -0.948 0.140 2.887", "Si -0.179 0.729 1.199", "N 1.330 1.176 1.923", "Si 2.832 0.604 1.279", "N 3.029 1.383 -0.272", "Si 1.761 1.126 -1.376", "N 1.588 -0.686 -1.627", "Si 1.283 -1.584 -0.012", "N 2.602 -1.108 0.976", "N -0.155 -0.902 0.572", "N 0.265 1.504 -0.558", "F -1.493 1.713 1.128", "O -0.575 -1.110 -3.346", "O -3.539 -0.912 2.094", "O -1.725 0.752 -1.943", "O -2.963 -1.080 -0.558", "H -1.895 -0.255 2.719", "H -0.386 -0.597 3.324", "H 1.330 1.158 2.945", "H 3.979 0.844 2.165", "H 3.979 1.486 -0.635", "H 1.938 1.756 -2.690", "H 2.443 -1.045 -2.075", "H 1.230 -3.012 -0.343", "H 3.454 -1.662 0.862", "H -1.042 -1.278 0.217", "H 0.197 2.524 -0.457", "H -1.060 0.888 3.579", "H 0.808 -0.891 -2.314", "H -1.091 -0.352 -2.917", "H -0.383 -0.821 -4.250", "H -4.249 -0.268 2.235", "H -3.406 -0.938 1.114", "H -2.215 1.489 -2.333", "H -0.677 1.198 -1.231", "H -3.498 -1.628 -1.150", "H -2.570 -0.341 -1.129"], "intermediate 2": ["N 1.395 0.746 1.742", "Si 0.223 0.965 0.243", "N -0.813 1.350 -1.480", "Si -2.451 0.602 -1.763", "N -3.365 1.121 -0.406", "Si -2.633 0.793 1.136", "N -2.302 -0.931 1.137", "Si -1.344 -1.572 -0.179", "N -2.144 -1.082 -1.638", "N 0.202 -0.749 -0.116", "N -1.085 1.578 1.198", "F 1.354 1.943 -0.418", "O 3.869 0.045 -1.841", "O 3.749 -0.620 0.816", "O 1.468 -0.978 -2.683", "O -0.324 -1.143 3.287", "H 2.297 0.302 1.472", "H 0.946 0.141 2.452", "H -0.174 1.103 -2.246", "H -2.986 1.030 -3.063", "H -3.848 2.017 -0.506", "H -3.483 1.200 2.265", "H -3.141 -1.493 1.316", "H -1.158 -3.027 -0.090", "H -1.874 -1.559 -2.501", "H 0.888 -1.282 0.424", "H -0.824 1.870 2.142", "H 1.629 1.634 2.199", "H -0.881 2.374 -1.511", "H 4.595 -0.380 -2.322", "H 3.043 -0.352 -2.213", "H 3.856 -0.381 -0.139", "H 4.590 -0.379 1.233", "H 1.510 -1.912 -2.938", "H 0.997 -0.971 -1.813", "H -1.083 -1.118 2.659", "H -0.699 -0.885 4.142"], "intermediate 3": ["N -0.903 0.200 2.210", "Si -0.348 1.158 0.642", "N -1.906 1.071 -0.105", "Si -2.060 0.395 -1.693", "N -1.019 -1.031 -1.704", "Si 0.692 -0.755 -1.431", "N 1.204 0.444 -2.580", "Si 0.275 1.892 -2.583", "N -1.393 1.559 -2.801", "N 0.291 2.411 -0.847", "N 0.818 -0.046 0.165", "F 0.093 2.383 1.630", "O -1.643 -2.341 0.778", "O 0.872 -2.872 1.770", "O 3.445 1.197 0.236", "O 1.421 -0.890 3.591", "H -1.340 -0.696 1.945", "H -1.584 0.719 2.773", "H -2.671 0.795 0.514", "H -3.446 0.041 -2.028", "H -1.190 -1.635 -2.516", "H 1.481 -1.991 -1.516", "H 2.211 0.533 -2.735", "H 0.824 2.932 -3.464", "H -1.735 1.526 -3.763", "H -0.268 3.263 -0.723", "H 2.558 0.770 0.208", "H -0.110 -0.037 2.837", "H -2.325 -3.027 0.727", "H 1.287 -1.185 4.504", "H 1.246 2.672 -0.575", "H 1.012 -3.810 1.966", "H -0.056 -2.802 1.440", "H -1.526 -2.002 -0.145", "H 3.537 1.612 -0.635", "H 1.264 -1.690 3.033", "H 0.991 -0.763 0.875"], "saddle 4": ["N -0.750 -0.369 2.746", "Si -0.376 0.585 1.186", "N -1.874 0.555 0.383", "Si -2.065 0.107 -1.282", "N -0.984 -1.264 -1.491", "Si 0.714 -0.950 -1.197", "N 1.161 0.339 -2.250", "Si 0.186 1.777 -2.177", "N -1.493 1.385 -2.307", "N 0.335 2.280 -0.510", "N 0.801 -0.451 0.490", "F 0.033 1.890 2.048", "O 3.262 3.162 0.088", "O -1.161 -3.115 2.419", "O 3.467 0.590 1.024", "O -1.924 -3.552 -0.139", "H -1.562 0.024 3.239", "H 0.025 -0.335 3.420", "H -2.620 1.134 0.775", "H -3.459 -0.237 -1.603", "H -1.111 -1.656 -2.432", "H 1.555 -2.144 -1.373", "H 2.157 0.464 -2.445", "H 0.609 2.748 -3.204", "H -1.921 1.467 -3.231", "H -0.276 3.052 -0.236", "H 2.575 0.242 0.797", "H -0.960 -1.387 2.586", "H 3.423 2.236 0.390", "H -2.885 -3.549 -0.267", "H 1.292 2.531 -0.230", "H -1.496 -3.314 1.505", "H -1.825 -3.483 3.022", "H 3.642 3.201 -0.802", "H 4.088 0.012 0.554", "H -1.603 -2.728 -0.595", "H 1.019 -1.247 1.097"]}, "run_times": ["search by a learned potential (OrbMol-v2) plus a model of solvation (37 atoms): 1,070 s on 32 vCPUs (AMD EPYC).", "convergence of saddles, with the descents to their ends, by B3LYP-D4 in C-PCM water, in PySCF, 7 runs (37 atoms): 730 to 2,029 s each on 16 vCPUs (AMD EPYC, Intel Xeon).", "relaxation of the lowest candidates by B3LYP-D4 in C-PCM water, in PySCF, 6 runs (37 atoms): 590 to 2,040 s each on 16 vCPUs (AMD EPYC, Intel Xeon).", "vibrations by B3LYP-D4 in C-PCM water, in PySCF, 18 runs (37 atoms): 683 to 1,194 s each on 32 vCPUs (AMD EPYC, Intel Xeon).", "def2-TZVPD single points in PySCF, in four functionals in SMD water, and in ωB97M-V also in C-PCM and a vacuum, 11 runs (37 atoms): 1,238 to 1,741 s each on 8 vCPUs (AMD EPYC, Intel Xeon).", "search by a learned potential (OrbMol-v2) plus a model of solvation, 3 runs (15 to 24 atoms): 84 to 392 s each on 16 vCPUs (AMD EPYC, Intel Xeon).", "relaxation of the lowest candidates by B3LYP-D4 in C-PCM water, in PySCF, 2 runs (22 to 24 atoms): 263 to 473 s each on 8 vCPUs (AMD EPYC).", "vibrations by B3LYP-D4 in C-PCM water, in PySCF, 2 runs (22 to 24 atoms): 572 to 962 s each on 16 vCPUs (AMD EPYC).", "relaxation of the lowest candidates by B3LYP-D4 in C-PCM water, in PySCF, 2 runs (2 to 15 atoms): 12 to 165 s each on 4 vCPUs (AMD EPYC, Intel Xeon).", "vibrations by B3LYP-D4 in C-PCM water, in PySCF, 2 runs (2 to 15 atoms): 7 to 311 s each on 4 vCPUs (AMD EPYC).", "search by a learned potential (OrbMol-v2) plus a model of solvation (2 atoms): 11 s on 4 vCPUs (AMD EPYC).", "ωB97M-V/def2-QZVPPD single point in SMD water, in PySCF, 9 runs (37 atoms): 429 to 643 s each on 32 vCPUs (AMD EPYC, Intel Xeon).", "def2-TZVPD single points in PySCF, in four functionals in SMD water, and in ωB97M-V also in C-PCM and a vacuum, 4 runs (2 to 24 atoms): 11 to 796 s each on 4 vCPUs (AMD EPYC, Intel Xeon).", "ωB97M-V/def2-QZVPPD single point in SMD water, in PySCF (22 atoms): 187 s on 16 vCPUs (Intel Xeon).", "ωB97M-V/def2-QZVPPD single point in SMD water, in PySCF (15 atoms): 108 s on 4 vCPUs (AMD EPYC)."]}